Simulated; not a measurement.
{"formula": "SbPO2F6", "space_group": "P-1", "property": "band gap under pressure", "method": {"name": "r²SCAN+rVV10, from cells of slightly less and more volume with the shape and atoms relaxed, at 0 K", "program": "dft", "known_error": "In our tests of r²SCAN on nine mostly stiff crystals without moments, the gap's dE/d ln V was on average 1.0 eV from the measured one and its dE/dP 7 meV per GPa, though a soft crystal's error per GPa can be many times that."}, "notes": ["Its molecules, chains or layers are only weakly bound to one another, so the modulus, and any slope per GPa, is rough.", "The slopes leave out spin–orbit coupling, which can change them.", "The remaining notes are on the crystal's structure and ground state.", "In a crystal of molecules, the gap in r²SCAN+rVV10 was typically 35 to 45% narrower than by G₀W₀ in our tests."], "caution": "Some of these results are doubtful; see the notes after them.", "values": {"gap_slope_with_pressure_meV_per_GPa": -9.2, "gap_slope_with_log_volume_eV": 0.14, "least_direct_gap_slope_with_log_volume_eV": -0.23, "hydrostatic_bulk_modulus_GPa": 15.4}, "structure": {"cell": {"a": 5.412, "b": 7.226, "c": 7.145, "alpha": 87.62, "beta": 77.6, "gamma": 84.26}, "sites": [["Sb", "2i", 0.0843, 0.2386, 0.2496], ["P", "2i", 0.2735, 0.8032, 0.3289], ["O", "2i", 0.054, 0.7263, 0.4664], ["O", "2i", 0.2885, 0.0099, 0.3263], ["F", "2i", 0.1126, 0.5476, 0.8038], ["F", "2i", 0.1801, 0.9138, 0.7432], ["F", "2i", 0.2277, 0.1845, -0.0064], ["F", "2i", 0.2657, 0.7388, 0.1315], ["F", "2i", 0.3512, 0.3724, 0.2778], ["F", "2i", 0.4781, 0.2862, 0.6314]], "relaxed_in": "r²SCAN+rVV10", "starting_structure": "a calculated one from the Materials Project"}, "ground_state": {"method": "r²SCAN+rVV10", "program": "dft", "energy_above_hull_meV_per_atom": 0, "band_gap_eV": 5.6, "band_gap_with_spin_orbit_eV": 5.6, "magnetic_order": "none"}, "notes_on_the_results": {"notes": ["With 2% less and more volume (steps of 0.02 in ln V), and the shape and atoms relaxed, the pressure changes by +0.34 and −0.28 GPa, which is a bulk modulus of 15.4 GPa. Each 1% of volume changes a by 0.40%, b by 0.24% and c by 0.42%, and the angles too.", "The r²SCAN+rVV10 gap changes by −3 meV when squeezed and by +3 meV when stretched, so dE/d ln V is 0.14 eV and dE/dP is −9.2 meV per GPa.", "The least direct gap changes by +6 meV when squeezed and by −4 meV when stretched, so its dE/d ln V is −0.23 eV and its dE/dP is 15.2 meV per GPa.", "A slope of under 1 eV in the volume is within the method's error, so even its sign is unsure."]}, "run_times": {"this_property": ["r²SCAN+rVV10 relaxation in a fixed cell, 11 runs (20 atoms, 160 k-points): from 16 s (1 step) to 48 s (7 steps) on 16 vCPUs, summing to 6.3 min.", "r²SCAN+rVV10 single point with band energies, 3 runs (20 atoms, 40 k-points, bands at 85 k-points): 11 to 13 s each on 16 vCPUs (AMD EPYC), summing to 35 s.", "Together these used 1.8 vCPU-hours."]}}